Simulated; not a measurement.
{"formula": "Cu2HgSiSe4", "space_group": "Pmn2_1", "property": "point defect", "of": {"defect": "Mg on Cu's site"}, "method": {"name": "HSE06 supercell at one k-point, with the atoms held where r²SCAN left them after a search in PBEsol, and corrected for its size", "program": "VASP 6.6.1, with our DFT code for the band gap and the permittivities, and pydefect 0.10.1 for the correction", "known_error": "Twenty donors' levels were 0.13 eV from measured ones on average, but the eight deeper than 0.1 eV were 0.3 off and the worst 1.2."}, "notes": ["Charges from +1 to −1 were calculated, in a supercell of 48 atoms whose images lie 9.5 Å apart. There, at one mean-value k-point, away from Γ, VASP relaxed eight defect structures with PBEsol, and then, with r²SCAN, the best at each charge that the defect held. A relaxation stops, often at its first step in the second functional, once it is predicted to gain under 4 meV more in the first or 8 meV in the second, and that gain is counted. One that runs out of steps may have up to 50 meV left. The size correction (after Kumagai and Oba) uses a static permittivity of 11.8 to 17.4 by axis, from our DFT code's perturbation theory with r²SCAN. That functional gives this crystal a direct gap of only 0.30 eV, so the permittivity is a rough one, from a coarse k-mesh that avoids the points of high symmetry.", "A DX centre isn't ruled out, since the search has missed that deep state of charge −1 in other such donors. Only the nearest neighbours are listed, so longer bonds may be left out.", "A shallow level's depth isn't the hybrid's own, since the model takes its mass and permittivity from the study in r²SCAN.", "The remaining notes are on the crystal's structure and ground state.", "The ground state's two gaps alone don't show whether spin–orbit coupling has inverted the bands.", "r²SCAN puts Cu's and Ag's filled d levels too high, so such a compound's gap is typically 0.6 to 1.1 eV too narrow, and can close."], "caution": "Some of these results are doubtful; see the notes after them.", "structure": {"cell": {"a": 8.035, "b": 6.81, "c": 6.589}, "sites": [["Cu", "4b", 0.2517, 0.1738, 0], ["Hg", "2a", 0, 0.6493, 0.002], ["Si", "2a", 0, 0.3214, 0.4939], ["Se", "2a", 0, 0.2886, 0.8426], ["Se", "2a", 0, 0.6492, 0.4066], ["Se", "4b", 0.2268, 0.1574, 0.3642]], "relaxed_in": "r²SCAN", "starting_structure": "a calculated one from the Materials Project"}, "values": {"host_band_gap_eV": 1.05, "stable_charges": [1, 0], "transition_levels": [{"charges": "+1/0", "above_valence_band_eV": 1.05, "below_conduction_band_eV": 0.0, "kind": "shallow donor"}]}, "ground_state": {"method": "r²SCAN", "program": "our DFT code", "energy_above_hull_meV_per_atom": 0, "magnetic_order": "none"}, "notes_on_the_results": {"notes": ["VASP then ran HSE06 on two of the defect's structures and on the perfect cell, with the atoms held. Those are the states that were stable in r²SCAN or might become so, and the hybrid hasn't tested any other charge. The valence-band top is the perfect cell's highest level, moved by r²SCAN's step from its k-point to the true top, and the gap of 1.0 eV is HSE06's by our DFT code. These values leave out spin–orbit coupling, which narrows the ground state's gap by 0.02 eV.", "As the Fermi level rises through the gap, the defect's charge goes from +1 to 0. (+1/0) is shallow: no deeper state of its electron was found, and a hydrogen-like model with a calculated band mass of 0.11 free-electron masses binds it by under 0.01 eV. No negative state was found to be stable in the gap.", "Counting from the valence-band top, the study from r²SCAN's energies, in the same gap, has (+1/0) shallow, under 0.01 eV from the conduction-band bottom by a hydrogen-like model.", "At a charge of +1, it has 4 Se at 2.54 Å, where Cu had 4 Se at 2.40 to 2.43 Å.", "In HSE06 some of the charge is in a band at a charge of 0, so that state is left out.", "These further numbers aren't settled. A state at a charge of 0 isn't counted, since some of the charge is in a band. If it is counted, then by HSE06's own states, at +1 and 0, (+1/0) lies 0.57 eV inside the conduction band. The energy of so spread an electron depends on the cell. At its one k-point, the perfect crystal's lowest empty level lies 0.82 eV above the conduction-band bottom, and the electron gains up to 0.12 eV by exchange with itself."]}, "run_times": {"this_property": ["Our DFT code, HSE06 single point with band energies (16 atoms, 54 k-points, bands at 1 k-point): 3.5 min on 16 vCPUs (AMD EPYC).", "Our DFT code, r²SCAN single point with band energies (16 atoms, 54 k-points, bands at 4 k-points): 27 s on 4 vCPUs (AMD EPYC).", "Our DFT code, r²SCAN DFPT permittivity and Born charges with their ground state (16 atoms, 36 k-points): 6.0 min on 16 vCPUs (AMD EPYC).", "Our DFT code, r²SCAN DFPT Γ-point phonons with their ground state (16 atoms, 36 k-points): 62 min on 16 vCPUs (AMD EPYC).", "pydefect, finite-size charge corrections, 8 runs: 2 to 3 s each on 4 vCPUs, summing to 18 s.", "Its runs, timed or not, include those on the perfect crystal, and the semilocal search for the defect's structures."]}}